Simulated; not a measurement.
{"formula": "Ca3Ag2In", "space_group": "P4/mmm", "property": "plasma frequency and Fermi velocity", "method": {"name": "r²SCAN", "program": "The DFT code and BoltzTraP2 26.3.1", "known_error": "In our tests on 28 metals, its plasma frequencies missed the measured ones by 13% in the median and were mostly too high, most of all in the magnets Fe and FeSn, at 1.7 and 2.6 times the measured."}, "notes": ["BoltzTraP2 interpolated the bands from 330 irreducible k-points. The sums over the Fermi surface are at 300 K, without spin–orbit coupling. The plasma frequency is Drude's, unscreened. All electrons are taken to have one mean free path λ, which isn't calculated. Correlations that make electrons heavier are left out."], "values": {"plasma_frequency_eV": 5.38, "rms_fermi_velocity_1e5_m_per_s": 7.0, "resistivity_times_mean_free_path_1e-16_ohm_m2": 13.9, "lowest_plasma_frequency_eV": 4.32, "highest_plasma_frequency_eV": 5.84, "resistivity_times_mean_free_path_along_best_axis_1e-16_ohm_m2": 11.6, "resistivity_times_mean_free_path_along_worst_axis_1e-16_ohm_m2": 22.9}, "structure": {"cell": {"a": 3.654, "c": 11.728}, "sites": [["Ca", "1a", 0, 0, 0], ["Ca", "2g", 0, 0, 0.3208], ["Ag", "2h", 0.5, 0.5, 0.1615], ["In", "1d", 0.5, 0.5, 0.5]], "relaxed_in": "r²SCAN", "starting_structure": "a calculated one from the Alexandria database"}, "ground_state": {"method": "r²SCAN", "program": "dft", "energy_above_hull_meV_per_atom": 22, "magnetic_order": "none"}, "notes_on_the_results": {"notes": ["The plasma frequency is 5.84 eV in the ab plane and 4.32 along c, with a root mean square of 5.38. On their own k-mesh, these sums have 0.59 states per eV and atom at the Fermi level.", "The resistivity times λ is 11.6 × 10⁻¹⁶ Ω m² in the ab plane and 22.9 along c, with a harmonic mean of 13.9."]}, "run_times": {"this_property": ["r²SCAN single point with band energies, 2 runs (6 atoms, 288 k-points): 32 s (bands at 60 k-points) and 45 s (bands at 140 k-points) on 4 vCPUs (Intel Xeon).", "r²SCAN single point with band energies, 3 runs (6 atoms, 288 k-points): from 12 s (bands at 320 k-points) to 22 s (bands at 330 k-points) on 16 vCPUs, summing to 46 s.", "BoltzTraP2, band interpolation and Boltzmann transport, 3 runs (6 atoms): from 13 s (5 bands, 60 irreducible k-points) to 15 s (6 bands, 140 irreducible k-points) on 4 vCPUs (AMD EPYC), summing to 41 s.", "Together these used 20 vCPU-minutes."]}}